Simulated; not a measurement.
{"formula": "C26H24Br2CuN4O8", "space_group": "P-1", "property": "refractive index and optical absorption", "method": {"name": "r²SCAN+rVV10 by independent particles, moved to HSE06's gap, without excitons, local fields, phonons or spin–orbit coupling", "program": "dft", "known_error": "We have no test on magnets, and in our tests on 54 other crystals with direct gaps over 1.2 eV, it missed the refractive index measured below the gap by 3% on average."}, "notes": ["In a magnet one shift for all transitions is crude, and those within an ion's own shell, which colour many such crystals, are missing. Local fields, which are strong in a molecule or a molecular ion, would lower the index most along its bonds, and can halve the birefringence, though they hardly changed a carbonate's.", "The onsets share the error of HSE06's gap. In our tests on nine magnetic oxides of copper, HSE06's gap was always wider than the measured one, by 1.4 eV on average.", "Coordinates of k are in the reciprocal axes of the conventional cell.", "The remaining notes are on the crystal's structure and ground state.", "r²SCAN binds monovalent Cu in oxides too weakly against divalent Cu and the metal, by about 0.1 eV for each Cu atom in our test against measurement. So it makes Cu₂O unstable against CuO and Cu, though the real one is stable.", "Without a U, the gap in r²SCAN+rVV10 of a compound with moments on an open d shell can be several times too narrow.", "r²SCAN+rVV10 can choose the wrong magnetic order, or give one to a crystal that really has none."], "caution": "The crystal's structure or ground state is in some doubt; see the notes after the results.", "structure": {"cell": {"a": 7.688, "b": 9.533, "c": 9.8, "alpha": 75.01, "beta": 74.37, "gamma": 84.12}, "sites": [["N", "2i", 0.0005, 0.0818, 0.7925], ["N", "2i", 0.3391, 0.8528, 0.5671], ["H", "2i", 0.0101, 0.7573, 0.6081], ["H", "2i", 0.0654, 0.4978, 0.8067], ["H", "2i", 0.1285, 0.6387, 0.2765], ["H", "2i", 0.256, 0.2725, 0.4774], ["H", "2i", 0.2536, 0.164, 0.7402], ["H", "2i", 0.2542, 0.9927, 0.1704], ["H", "2i", 0.2444, 0.7932, 0.6493], ["H", "2i", 0.2629, 0.8381, 0.9053], ["H", "2i", 0.405, 0.9571, 0.854], ["H", "2i", 0.3916, 0.2278, 0.0558], ["H", "2i", 0.436, 0.8944, 0.5979], ["H", "2i", 0.4161, 0.6389, 0.8571], ["Cu", "1a", 0, 0, 0], ["C", "2i", 0.0093, 0.8027, 0.4949], ["C", "2i", 0.0294, 0.263, 0.0869], ["C", "2i", 0.0769, 0.4721, 0.1818], ["C", "2i", 0.1408, 0.1547, 0.697], ["C", "2i", 0.1404, 0.2145, 0.5522], ["C", "2i", 0.144, 0.9346, 0.2521], ["C", "2i", 0.1502, 0.3549, 0.1213], ["C", "2i", 0.1547, 0.8789, 0.3955], ["C", "2i", 0.1842, 0.5482, 0.2292], ["C", "2i", 0.3194, 0.9114, 0.4331], ["C", "2i", 0.3332, 0.3165, 0.1055], ["C", "2i", 0.3645, 0.5041, 0.217], ["C", "2i", 0.4417, 0.3902, 0.1545], ["O", "2i", 0.1042, 0.1817, 0.0015], ["O", "2i", 0.1363, 0.7328, 0.851], ["O", "2i", 0.3133, 0.9105, 0.9384], ["O", "2i", 0.4318, 0.9945, 0.3397], ["Br", "2i", 0.4896, 0.3983, 0.7106]], "relaxed_in": "r²SCAN+rVV10", "starting_structure": "a measured one from the Crystallography Open Database"}, "values": {"refractive_index_at_long_wavelengths": 1.72, "electronic_permittivity": 2.96, "refractive_index_at_589_nm": 1.75, "refractive_index_at_589_nm_by_polarisation": {"at 34° from b": 1.63, "at 38° from c": 1.71, "at 31° from a": 1.91}, "birefringence_at_long_wavelengths": 0.249, "birefringence_at_589_nm": 0.273, "abbe_number": 31, "onset_of_direct_absorption_at_1_per_μm_eV": 4.27, "onset_above_band_gap_eV": 0.63, "onset_of_direct_absorption_at_10_per_μm_eV": 5.28, "direct_absorption_at_589_nm_per_μm": 0, "efficiency_of_an_ideal_solar_cell_0.5_μm_thick_by_direct_absorption_percent": 0.0}, "ground_state": {"method": "r²SCAN+rVV10", "program": "dft", "energy_above_hull_meV_per_atom": 226, "magnetic_order": "ferromagnetic", "kind_of_order_is_decided_in_this_method": false}, "notes_on_the_results": {"notes": ["Every transition is moved up by 1.79 eV, which makes the least direct gap 3.65 eV, as in HSE06. That is also its band gap, to within 0.02 eV.", "The transition across r²SCAN+rVV10's least direct gap, at the zone-boundary point k = (0, 0.5, 0.5), is forbidden or nearly so: its Kane energy 2|p|²/m is under 0.01 eV. The first transition at that point whose mean Kane energy is 1 eV or more lies 2.28 eV higher.", "Direct absorption that is under 1 per μm, but can still matter in a thick piece, begins at the least direct gap of 3.65 eV.", "Some polarisation reaches 1 per μm at 4.24 eV, and at 5.26 eV all of them do, a spread of 1.02 eV. The first polarisation lies at 36° from b and the last at 36° from a, 85° apart. In between, the strongest absorption falls back to 1.1 per μm, at 4.72 eV.", "Up to 11 eV, the mean ε₂, smoothed by 0.1 eV, has peaks of 4.1 at 6.0 eV, 4.8 at 6.6 eV, 1.7 at 8.9 eV and 2.9 at 10.2 eV.", "The remaining notes are on the crystal's structure and ground state.", "The magnetic order is undecided, since the lowest states are too close to rank with confidence. The spins lie 7.7 Å or more apart and hardly couple, so they would be paramagnetic at all but the lowest temperatures."]}, "run_times": {"this_property": ["HSE06 single point with band energies (65 atoms, 12 k-points, bands at 8 k-points, spin-polarised): 1.8 min on 32 vCPUs (Intel Xeon).", "r²SCAN+rVV10 single point with independent-particle optics (65 atoms, 72 k-points, 275 bands, k·p interpolation between the k-points, spin-polarised): 2.7 min on 16 vCPUs (AMD EPYC).", "r²SCAN+rVV10 single point with independent-particle optics (65 atoms, 72 k-points, 1 k-point for the optics, 85 empty bands, spin-polarised): 6.2 min on 16 vCPUs (Intel Xeon).", "Together these used 3.4 vCPU-hours."]}}